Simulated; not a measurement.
{"formula": "K2NaMoF6", "space_group": "Fm-3m", "property": "effective masses", "method": {"name": "r²SCAN+U without spin–orbit coupling or phonons, as the bare bands' conductivity masses, averaged over each edge's carriers at 300 K", "program": "The DFT code and BoltzTraP2 26.3.1"}, "notes": ["The distance to the next band is the least at one k-point, among the states within 0.1 eV of the edge.", "A density-of-states mass is that of one band with both spins which would hold as many carriers.", "The moments are held in their order, which a real crystal may have lost at 300 K. Another order, even of nearly the same energy, can halve or double a heavy mass.", "These masses can depend strongly on the U, and with the same U two codes differed by a quarter in one of our tests. Real carriers in such a crystal may hop as small polarons, which are left out.", "The remaining notes are on the crystal's structure and ground state.", "A real form can lie above another if it is made at high pressure or temperature. DFT can also misrank two forms, as r²SCAN puts rutile above anatase, and hcp Co above bcc.", "The gap in r²SCAN+U may be too narrow, but a U on Mo or W can also open a gap in a crystal that is really a metal.", "r²SCAN+U can choose the wrong magnetic order, or give one to a crystal that really has none."], "caution": "Some of these results are doubtful; see the notes after them.", "values": {"electron_mass_mₑ": 0.56, "electron_density_of_states_mass_mₑ": 0.35, "effective_density_of_conduction_states_at_300_K_per_cm3": 5.2e+18, "conduction_bottom_at": "Γ", "distance_to_the_next_conduction_band_of_its_spin_eV": 1.24, "distance_to_the_conduction_bottom_of_the_other_spin_eV": 0.24, "hole_mass_mₑ": 10, "hole_density_of_states_mass_mₑ": 18, "effective_density_of_valence_states_at_300_K_per_cm3": 2e+21, "valence_top_at": "X", "distance_to_the_next_valence_band_of_its_spin_eV": 0.0, "distance_to_the_valence_top_of_the_other_spin_eV": "over 3"}, "structure": {"cell": {"a": 8.498}, "sites": [["K", "8c", 0.25, 0.25, 0.25], ["Na", "4a", 0, 0, 0], ["Mo", "4b", 0.5, 0.5, 0.5], ["F", "24e", 0.2585, 0, 0]], "relaxed_in": "r²SCAN+U (U = 2.7 eV on Mo)", "starting_structure": "a measured one from the Crystallography Open Database"}, "ground_state": {"method": "r²SCAN+U", "program": "dft", "energy_above_hull_meV_per_atom": 8, "magnetic_order": "ferromagnetic", "kind_of_order_is_decided_in_this_method": false}, "notes_on_the_results": {"notes": ["Holes, whose edge lies at X: 10.4 mₑ in all directions. Their density-of-states mass, that of one band with both spins which would hold as many carriers as all their valleys do, is 18.3 mₑ. Two bands of one spin meet at the edge. The other spin's edge lies about 3.21 eV lower.", "The remaining notes are on the crystal's structure and ground state.", "The crystal lies 8 meV per atom above another structure of this formula, one from Alexandria in space group P2_1/c.", "The magnetic order is undecided, since the lowest states are too close to rank with confidence.", "The gap depends on the order: in r²SCAN+U and on the same k-points, another state, with opposed spins and no net moment, has a gap that is 0.11 eV wider."], "on_the_method": {"known_error": "We have no test on magnets or on bands as narrow as its holes', whose masses depend strongly on the functional and the U, and whose real carriers often hop as small polarons."}}, "run_times": {"this_property": ["r²SCAN+U single point with band energies, 3 runs (10 atoms, 6×6×6 k-mesh, spin-polarised): from 8 s (bands at 1 k-point) to 17 s (bands at 20 k-points) on 4 vCPUs (AMD EPYC), summing to 41 s.", "r²SCAN+U single point with band energies, 3 runs (10 atoms, 6×6×6 k-mesh, spin-polarised): from 9 s (bands at 108 k-points) to 17 s (bands at 320 k-points) on 16 vCPUs (AMD EPYC), summing to 40 s.", "BoltzTraP2, band interpolation and Boltzmann transport (10 atoms, 5 bands, 132 irreducible k-points): 7 s on 4 vCPUs (AMD EPYC).", "Together these used 14 vCPU-minutes."]}}